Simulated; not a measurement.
{"formula": "C8H5Cl2NO2S4", "space_group": "P-1", "property": "spin–orbit splittings at the band edges", "method": {"name": "r²SCAN with spin–orbit coupling", "program": "dft", "known_error": "In our tests on 11 semiconductors with no atom heavier than tellurium, r²SCAN's split-off energies were typically 5% under the measured ones (in Carrier and Wei, arXiv:cond-mat/0403409), while its gaps are usually too narrow, and its spin splittings have had only one test against measurement (Sakano et al., arXiv:1205.3005)."}, "notes": ["The bands, and so the gap, were made self-consistent with spin–orbit coupling, with no atom moved.", "The crystal has an inversion, which with time reversal keeps every level twofold, so no band's spins are split.", "Coordinates of k are in the reciprocal axes of the conventional cell.", "The remaining notes are on the crystal's structure and ground state.", "In a crystal of molecules, the gap in r²SCAN+rVV10 was typically 35 to 45% narrower than by G₀W₀ in our tests."], "values": {"r²SCAN_gap_without_the_coupling_eV": 2.24, "r²SCAN_gap_with_the_coupling_eV": 2.24, "valence_top_at": "Γ", "conduction_bottom_at": "zone-boundary point k = (0.5, 0.5, 0)", "valence_spin_splitting_meV": 0, "valence_spin_splitting_coefficient_α_eV_Å": 0, "conduction_spin_splitting_meV": 0, "conduction_spin_splitting_coefficient_α_eV_Å": 0}, "structure": {"cell": {"a": 7.634, "b": 8.015, "c": 10.053, "alpha": 85.49, "beta": 88.16, "gamma": 84.46}, "sites": [["C", "2i", 0.0414, 0.2245, 0.1993], ["C", "2i", 0.1437, 0.7494, 0.835], ["C", "2i", 0.1748, 0.7229, 0.9687], ["C", "2i", 0.2287, 0.6688, 0.5043], ["C", "2i", 0.2588, 0.6325, 0.637], ["C", "2i", 0.2882, 0.4566, 0.6821], ["C", "2i", 0.4097, 0.9976, 0.7957], ["C", "2i", 0.4327, 0.8309, 0.7339], ["H", "2i", 0.2983, 0.0761, 0.7519], ["H", "2i", 0.3865, 0.9841, 0.9034], ["H", "2i", 0.4783, 0.8498, 0.6301], ["H", "2i", 0.4723, 0.9367, 0.2231], ["H", "2i", 0.467, 0.2564, 0.2149], ["O", "2i", 0.1015, 0.1988, 0.3112], ["O", "2i", 0.3216, 0.3983, 0.7953], ["N", "2i", 0.2659, 0.7546, 0.7288], ["S", "2i", 0.002, 0.7272, 0.0834], ["S", "2i", 0.1881, 0.2394, 0.0582], ["S", "2i", 0.2213, 0.5085, 0.4012], ["S", "2i", 0.2647, 0.3202, 0.5512], ["Cl", "2i", 0.1922, 0.8667, 0.4315], ["Cl", "2i", 0.374, 0.6774, 0.0405]], "relaxed_in": "r²SCAN+rVV10", "starting_structure": "a measured one from the Crystallography Open Database"}, "ground_state": {"method": "r²SCAN+rVV10", "program": "dft", "energy_above_hull_meV_per_atom": 315, "magnetic_order": "none"}, "notes_on_the_results": {"notes": ["Without the coupling, neither edge is a threefold level that lies clear of the other bands, so no split-off energy is given.", "The remaining notes are on the crystal's structure and ground state.", "Its volume ends 6% smaller than in the measured structure from which it began. The calculation leaves out thermal and zero-point expansion."]}, "run_times": {"this_property": ["r²SCAN single point, 2 runs (44 atoms): 10 s (18 k-points) and 28 s (64 k-points) on 16 vCPUs (Intel Xeon).", "r²SCAN single point with band energies, 3 runs (44 atoms, 18 k-points): from 13 s (bands at 15 k-points) to 51 s (bands at 94 k-points) on 16 vCPUs (Intel Xeon), summing to 87 s.", "r²SCAN+SOC single point with band energies (44 atoms, 18 k-points, with a search for the band edges over many further k-points): 24 s on 16 vCPUs (Intel Xeon).", "Together these used 40 vCPU-minutes."]}}